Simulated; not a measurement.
{"what": "The passage of one Cs atom through monolayer InSe with one Se vacancy in the upper face.", "series": ["Metals through monolayer InSe with one Se vacancy in the upper face (the metal changes)", "Cs through openings in monolayer InSe (the opening changes)", "Cs through sheets with one chalcogen vacancy in the upper face (the sheet changes)"], "method": "Plane-wave PAW DFT in our DFT code, with a smooth cutoff about 450 eV, Gaussian smearing of 0.01 eV, a dipole correction and a search for lower electronic states at each minimum and top. Structures, and every value that names no other method, are from r²SCAN+rVV10 on Γ alone, at its own lattice constant. The values of HSE06+rVV10, rev-vdW-DF2, RPBE are single points at those structures, and not their own minima or saddles. HSE06's rVV10 has our DFT code's own fitted damping. RPBE has no dispersion. Each value under energies includes the change that r²SCAN+rVV10 gave on a Γ-centred 3×3 k-mesh. The periodic cell is neutral, with one guest, and the sheet free-standing, with no substrate, metal film or field. Energies are static, with no zero-point or thermal terms, and with collinear spin and no spin–orbit coupling.", "search": "The learned potential PET-MAD-S 1.6 proposed the structures: it dropped the atom on up to ten spots of each face (or of one, where they're alike) and put it at 16 random places in the sheet, all within 2.9 Å of the defect's middle, and relaxed 15 ways through, of which 2 had their minima relaxed in DFT. The minima and tops given here were then relaxed in r²SCAN+rVV10, with every atom free and the cell fixed, the tops by a climbing elastic band. The atom was also dropped into the widest channel in r²SCAN+rVV10 itself. The path is the lowest over all those hops, which may be joined through copies by symmetry. Hops that looked far lower than the highest weren't climbed. No path was tried on which the atom stays behind in place of one of the sheet's, so a lower route may exist. The landings and the path were chosen on the coarser k-mesh. In choosing the deepest minimum, one more within 0.15 eV of the lowest was also compared on the finer one.", "lab_check": "The barriers are unchecked, as we found no measured one for a metal's passage through a known opening. Against related measurements, mostly on supported sheets or bulk crystals, r²SCAN+rVV10 missed two of our marks. Taking a top under the free atom's energy plus 0.3 eV as passable, it gave 4 of 5 reported outcomes (3 of them inferred with DFT's help), but not the only one that was blocked, Au at bilayer silica. For K on graphene it gave a binding 46% (0.46 eV) stronger, and a height just over 7% lower, than those on graphite, against marks of 25% and 7%. It met our marks on 6 bond lengths in graphene's holes (1.2% off on average; 4 are EXAFS fits of N-doped carbon powders) and on adatoms' sites and magnetism (5 of 6 right, but not Co's site).", "known_errors": "The search can miss a lower path or minimum. A second one, with other random starts and twice the effort, moved 5 of 58 random cases' barriers by over 0.1 eV: one down by 0.4 eV (53%), and four up by 8 to 14%. Another learned potential led DFT to a barrier over 0.1 eV lower in 2 of 27 (by 4 to 5%), and to such a deeper minimum in 1 of 28 (by 7% of its binding). Cells about twice as large moved 10 barriers by 0.05 eV on average (1.5% of their mean, but 45% of the smallest), and their binding energies by up to 7%, though the cases that depend most on the k-mesh weren't among them. In 4 cases VASP, on the same structures, differed by up to 0.02 eV in the barrier (at most 8%) and up to 0.13 eV in the binding energy (29% of that one).", "definitions": "A minimum counts if the guest has pulled none of the sheet's atoms from its place and lies within 3.7 Å of the defect's axis, or else only where no other was found. A landing is the lowest such one that an atom dropped from that side relaxed into, which can lie within the sheet, or at which the proposed paths stopped at over 3.2 Å from the middle on that side, if the way from there has the same top. A barrier is the path's top over that landing, so it leaves out the energy to get away again afterwards. The binding energy is the free atom's and the empty sheet's, less that of the deepest minimum that counts, which needn't lie on the path. A height is over the sheet's middle plane, as that lies about the atom. The solid metal is bcc Cs. An atom is out of its place if it has lost over half of its bonds or, except at a landing, if the guest has taken its site. Such exchanges weren't searched for, and can lie much deeper.", "doubts": ["Some of these results are doubtful; see the notes after them."], "empty_sheet": {"cell": "In32Se31", "unstrained_lattice_constant_A": 4.007, "faces_are_alike": false, "widest_straight_channel_radius_to_the_nuclei_A": 2.16, "cell_moment_muB": {"r²SCAN+rVV10": 0.0, "HSE06+rVV10": 0.0, "rev-vdW-DF2": 0.0, "RPBE": 0.0}, "highest_filled_and_lowest_empty_level_from_the_upper_vacuum_eV": {"r²SCAN+rVV10": [-5.92, -4.2], "HSE06+rVV10": [-6.11, -4.07]}, "about": "This is the lowest form that was found from starts near the plain cut. One whose atoms have hopped to other sites could be lower.", "largest_move_as_the_opening_relaxed_A": 0.35}, "free_atom_moment_muB": {"r²SCAN+rVV10": 1.0, "HSE06+rVV10": 1.0, "rev-vdW-DF2": 1.0, "RPBE": 1.0}, "energies": {"barrier_from_above_eV": {"r²SCAN+rVV10": 3.53, "HSE06+rVV10": 3.32, "rev-vdW-DF2": 2.99, "RPBE": 3.01}, "barrier_from_below_eV": {"r²SCAN+rVV10": 3.67, "HSE06+rVV10": 3.45, "rev-vdW-DF2": 3.15, "RPBE": 3.17}, "binding_energy_eV": {"r²SCAN+rVV10": 2.71, "HSE06+rVV10": 2.61, "rev-vdW-DF2": 2.42, "RPBE": 2.02}, "top_over_the_free_atom_eV": {"r²SCAN+rVV10": 0.96, "HSE06+rVV10": 0.84, "rev-vdW-DF2": 0.73, "RPBE": 1.15}, "deepest_minimum_over_the_solid_metal_eV": {"r²SCAN+rVV10": -1.93}, "top_over_the_solid_metal_eV": {"r²SCAN+rVV10": 1.74}, "deepest_minimum_over_an_adatom_on_the_perfect_sheet_eV": {"r²SCAN+rVV10": -0.82, "HSE06+rVV10": -0.8, "rev-vdW-DF2": -0.5, "RPBE": -0.6}, "top_over_an_adatom_on_the_perfect_sheet_eV": {"r²SCAN+rVV10": 2.84, "HSE06+rVV10": 2.65, "rev-vdW-DF2": 2.65, "RPBE": 2.56}}, "agreement": {"barrier_from_above": "The 4 functionals span 0.54 eV (15% of r²SCAN+rVV10's value), and agree on the sign.", "binding_energy": "The 4 functionals span 0.69 eV (25% of r²SCAN+rVV10's value), and agree on the sign.", "top_over_the_free_atom": "The 4 functionals span 0.42 eV (44% of r²SCAN+rVV10's value), and agree on the sign."}, "rates": {"about": "log₁₀ of the passages a second of an atom at the upper landing, by Arrhenius's law with an assumed, and not calculated, attempt frequency of 10¹³ per second. It leaves out getting away on the far side, and the atom's leaving by easier ways.", "at_100_C": {"r²SCAN+rVV10": -34.7, "HSE06+rVV10": -31.8, "rev-vdW-DF2": -27.4, "RPBE": -27.7, "spread_in_decades": 7.3}, "at_400_C": {"r²SCAN+rVV10": -13.4, "HSE06+rVV10": -11.9, "rev-vdW-DF2": -9.4, "RPBE": -9.5, "spread_in_decades": 4.0}}, "landing_from_above": {"height_A": 4.91, "nearest_neighbours_A": {"Se": [3.64, 3.64], "In": [4.02, 4.02]}, "guest_hirshfeld_moment_muB": 0.02, "guest_bader_charge_e": 0.88, "largest_move_of_a_sheet_atom_A": 0.3, "cell_moment_muB": {"r²SCAN+rVV10": 1.0, "HSE06+rVV10": 1.0, "rev-vdW-DF2": 1.0, "RPBE": 1.0}, "highest_filled_and_lowest_empty_level_from_the_upper_vacuum_eV": {"r²SCAN+rVV10": [-3.91, -3.42], "HSE06+rVV10": [-4.03, -3.35]}}, "landing_from_below": {"height_A": -5.35, "nearest_neighbours_A": {"Se": [3.51, 3.53, 3.55]}, "guest_hirshfeld_moment_muB": 0.0, "guest_bader_charge_e": 0.88, "largest_move_of_a_sheet_atom_A": 0.37, "cell_moment_muB": {"r²SCAN+rVV10": 1.0, "HSE06+rVV10": 1.0, "rev-vdW-DF2": 1.0, "RPBE": 1.0}, "highest_filled_and_lowest_empty_level_from_the_upper_vacuum_eV": {"r²SCAN+rVV10": [-4.94, -4.47], "HSE06+rVV10": [-5.05, -4.38]}}, "top_of_the_path": {"height_A": -2.9, "nearest_neighbours_A": {"Se": [3.16, 3.18, 3.18]}, "guest_hirshfeld_moment_muB": 0.04, "guest_bader_charge_e": 0.76, "sheet_bonds_opened": ["In–Se from 2.65 to 5.81 Å", "In–In from 2.83 to 7.60 Å", "In–Se from 2.65 to 7.67 Å"], "largest_move_of_a_sheet_atom_A": 5.51, "cell_moment_muB": {"r²SCAN+rVV10": 1.0, "HSE06+rVV10": 1.0, "rev-vdW-DF2": 1.0, "RPBE": 1.0}, "highest_filled_and_lowest_empty_level_from_the_upper_vacuum_eV": {"r²SCAN+rVV10": [-5.56, -4.99], "HSE06+rVV10": [-5.69, -4.92]}, "energy_of_bending_the_sheet_alone_eV": 4.39}, "path": {"about": "From above to below, in r²SCAN+rVV10, without the finer mesh. Energies count from the landing from above, and the images' include the smearing's entropy.", "steps": [{"minimum_eV": 0.0, "height_A": 4.91, "nearest_neighbours_A": {"Se": [3.64, 3.64], "In": [4.02, 4.02]}}, {"hop": "not climbed, as it looked far lower than the highest"}, {"minimum_eV": 1.16, "height_A": 4.45, "nearest_neighbours_A": {"Se": [3.6, 3.84], "In": [3.84, 3.92]}}, {"hop": "climbed", "top_eV": 2.62, "images_height_A": [4.46, 4.79, 4.57, 4.52, 4.46, 2.39, 0.56, 0.01, -0.2], "images_eV": [1.16, 1.96, 1.81, 1.81, 1.85, 2.62, 1.81, 1.61, 1.46], "images_cell_moment_muB": [1.0, 1.0, 1.0, 1.0, 1.0, 1.0, 1.0, 1.0, 1.0], "its_dips_relaxed": [{"minimum_eV": 1.7, "height_A": 4.45, "nearest_neighbours_A": {"Se": [3.6, 3.79], "In": [3.85, 3.92]}}]}, {"minimum_eV": 1.46, "height_A": -0.2, "nearest_neighbours_A": {"Se": [3.51, 3.51, 3.58, 3.73, 3.73], "In": [3.69]}}, {"hop": "climbed", "top_eV": 3.25, "images_height_A": [-0.2, -0.15, -2.9, -5.0, -4.96, -5.25, -5.36, -5.47, -5.35], "images_eV": [1.46, 1.92, 3.25, 1.29, 1.32, 1.09, 0.86, 1.06, -0.16], "images_cell_moment_muB": [1.0, 1.0, 1.0, 1.0, 1.0, 1.0, 1.0, 1.0, 1.0], "its_dips_relaxed": [{"minimum_eV": 0.77, "height_A": -5.35, "nearest_neighbours_A": {"Se": [3.53, 3.53, 3.54]}}]}, {"minimum_eV": -0.16, "height_A": -5.35, "nearest_neighbours_A": {"Se": [3.51, 3.53, 3.55]}}], "crosses_this_far_from_the_axis_A": 2.2, "higher_paths_tops_eV": [3.86]}, "structures": {"about": "Cartesian positions in Å, from r²SCAN+rVV10, of the guest and of 24 of the sheet's atoms about its way.", "cell": [[16.03, 0.0, 0.0], [-8.015, 13.882, 0.0], [0.0, 0.0, 19.0]], "empty": ["In -1.70 0.98 1.35", "In -1.94 1.12 -1.46", "Se 0.00 0.00 -2.88", "Se -1.94 3.34 2.62", "Se -2.00 3.47 -2.66", "In 0.00 -1.97 1.35", "In 0.00 -2.24 -1.46", "Se 1.92 -3.35 2.62", "Se 2.01 -3.47 -2.66", "In 1.70 0.98 1.35", "In 1.94 1.12 -1.46", "Se 3.86 0.01 2.62", "Se 4.01 0.00 -2.66", "Se 1.94 3.34 2.62", "In 4.00 -2.31 1.38", "In 4.02 -2.32 -1.40", "Se -3.86 0.01 2.62", "Se -4.01 0.00 -2.66", "In -1.97 -5.74 1.42", "In -2.00 -5.77 -1.37", "In -4.00 -2.31 1.38", "In -4.02 -2.32 -1.40", "Se -1.92 -3.35 2.62", "Se -2.01 -3.47 -2.66"], "landing_from_above": ["Cs -1.01 -0.59 4.79", "In -1.64 1.25 1.27", "In -2.00 1.16 -1.53", "Se -0.04 -0.02 -2.85", "Se -2.01 3.49 2.69", "Se -2.01 3.53 -2.73", "In 0.27 -2.04 1.27", "In 0.00 -2.31 -1.53", "Se 2.02 -3.49 2.70", "Se 2.05 -3.50 -2.73", "In 1.45 0.83 1.39", "In 1.88 1.09 -1.38", "Se 3.80 0.01 2.64", "Se 3.97 -0.01 -2.61", "Se 1.91 3.29 2.64", "In 4.03 -2.32 1.43", "In 4.00 -2.33 -1.36", "Se -3.78 0.08 2.53", "Se -4.06 0.00 -2.75", "In -1.97 -5.76 1.40", "In -2.01 -5.77 -1.39", "In -3.92 -2.26 1.31", "In -3.99 -2.31 -1.47", "Se -1.82 -3.32 2.53", "Se -2.03 -3.52 -2.75"], "landing_from_below": ["Cs -2.01 -1.23 -5.29", "In -1.87 0.82 1.46", "In -2.00 1.20 -1.36", "Se 0.01 0.07 -2.74", "Se -1.96 3.28 2.59", "Se -2.03 3.49 -2.74", "In 0.01 -1.62 1.50", "In 0.04 -2.18 -1.26", "Se 1.91 -3.31 2.62", "Se 1.97 -3.42 -2.63", "In 1.89 0.83 1.40", "In 2.07 1.20 -1.42", "Se 4.07 -0.02 2.69", "Se 4.04 -0.02 -2.74", "Se 1.97 3.27 2.57", "In 4.02 -2.32 1.41", "In 4.02 -2.29 -1.38", "Se -4.07 -0.01 2.73", "Se -4.04 -0.01 -2.64", "In -1.98 -5.69 1.46", "In -1.99 -5.80 -1.32", "In -4.03 -2.33 1.49", "In -4.05 -2.31 -1.30", "Se -1.90 -3.32 2.63", "Se -1.99 -3.43 -2.54"], "top_of_the_path": ["Cs -0.25 -2.26 -2.91", "In -1.79 1.13 1.22", "In -1.93 1.21 -1.62", "Se -0.06 0.89 -3.35", "Se -2.01 3.37 2.67", "Se -2.15 3.63 -2.58", "In 0.00 -1.93 1.46", "In 4.47 -2.49 -4.66", "Se 1.84 -3.44 2.79", "Se 2.55 -3.77 -2.89", "In 1.60 1.06 1.26", "In 1.76 1.18 -1.57", "Se 3.71 0.07 2.64", "Se 3.95 -0.09 -2.52", "Se 1.84 3.34 2.69", "In 3.90 -2.34 1.62", "In 3.89 -2.38 -1.14", "Se -3.85 0.01 2.52", "Se -4.06 -0.02 -2.63", "In -2.06 -5.75 1.35", "In -2.17 -5.77 -1.44", "In -4.03 -2.33 1.31", "In -4.12 -2.43 -1.48", "Se -1.98 -3.40 2.58", "Se -2.89 -3.98 -3.12"]}, "notes_on_the_results": {"doubts": ["The finer k-mesh moved r²SCAN+rVV10's barrier from 3.24 to 3.53 eV, so it probably depends on the cell's size too."]}, "run_times": ["relaxation with r²SCAN+rVV10 in our DFT code (4 atoms): 9 s on 8 vCPUs (AMD EPYC).", "starting structures, relaxed by the learned potential PET-MAD-S 1.6 (63 atoms): 28 s on 4 vCPUs (AMD EPYC).", "r²SCAN+rVV10 relaxations in our DFT code, with searches for lower electronic states, 30 runs (63 to 64 atoms): 47 to 1,143 s each on 16 vCPUs (AMD EPYC, AMD EPYC 9755, Intel Xeon, Intel Xeon 6975P-C).", "a search for resting places and paths, by the learned potential PET-MAD-S 1.6 (64 atoms): 1,643 s on 8 vCPUs (AMD EPYC).", "r²SCAN+rVV10 climbing elastic band in our DFT code, with a search for lower electronic states at its top, 6 runs (64 atoms): 945 to 6,238 s each on 16 vCPUs (AMD EPYC, AMD EPYC 9755, Intel Xeon).", "single points in our DFT code, with searches for lower electronic states, by r²SCAN+rVV10, rev-vdW-DF2, RPBE, 6 runs (1 to 64 atoms): 65 to 1,211 s each on 16 vCPUs (AMD EPYC, AMD EPYC 9755).", "HSE06+rVV10 single point in our DFT code, started from r²SCAN+rVV10's, with searches for lower electronic states, 3 runs (64 atoms): 30 to 40 s each on one H100.", "single points in our DFT code, with searches for lower electronic states, by r²SCAN+rVV10 (63 atoms): 369 s on 16 vCPUs (AMD EPYC 9755).", "HSE06+rVV10 single point in our DFT code, started from r²SCAN+rVV10's, with searches for lower electronic states, 2 runs (1 to 63 atoms): 25 to 26 s each on one H200.", "r²SCAN+rVV10 relaxation of the solid metal in our DFT code (1 atoms): 25 s on 8 vCPUs (Intel Xeon)."]}